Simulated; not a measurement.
{"formula": "LaCo3B", "space_group": "Imma", "property": "Bader charges", "method": {"name": "r²SCAN, with Bader's analysis of the density", "program": "our DFT code", "known_error": "In our tests on over 100 crystals, our DFT code's and VASP's mean charges of an element differed by 0.01 e in the median, and by about 0.3 e at most, in perchlorates, where our DFT code's match a calculation with all the electrons."}, "notes": ["A Bader charge is not an oxidation state: in a salt it's usually smaller, and in an alloy it also counts how the atoms share the space.", "Our own script averages the atoms' charges, and gives any maximum of the density on a bond between two like atoms of a non-metal or metalloid to those atoms.", "Electrons between the atoms, as in an electride, count as an atom's unless the density has a maximum there.", "The remaining notes are on the crystal's structure and ground state.", "r²SCAN puts the magnetic metals Cr, Fe and Co too low in energy beside many of their compounds, so one that has been made can seem unstable, most of all where that element is among its competing phases.", "r²SCAN can give a metal moments that are too large, or that the real one lacks, and can choose the wrong order."], "caution": "The crystal's structure or ground state is in some doubt; see the notes after the results.", "structure": {"cell": {"a": 5.057, "b": 7.7, "c": 7.552}, "sites": [["La", "4e", 0, 0.25, 0.4134], ["Co", "4a", 0, 0, 0], ["Co", "8g", 0.25, 0.6005, 0.25], ["B", "4e", 0, 0.25, 0.9043]], "relaxed_in": "r²SCAN", "starting_structure": "a guess, made by putting other elements into another crystal's structure, and relaxing or resizing it with learned potentials"}, "values": {"mean_charges_e": {"La": 1.46, "Co": -0.26, "B": -0.68}, "mean_basin_volumes_Å3": {"La": 21.2, "Co": 14.2, "B": 9.7}}, "ground_state": {"method": "r²SCAN", "program": "our DFT code", "energy_above_hull_meV_per_atom": 116, "magnetic_order": "ferromagnetic", "kind_of_order_is_decided_in_this_method": false}, "notes_on_the_results": {"notes": ["The remaining notes are on the crystal's structure and ground state.", "Learned potentials relaxed some other structures of this formula and put them higher, and DFT didn't calculate them, so one may still be lower.", "The magnetic order is undecided, since the lowest states are too close to rank with confidence."]}, "run_times": {"this_property": ["Our DFT code, r²SCAN single point with Bader charges (10 atoms, 640 k-points, spin-polarised): 43 s on 16 vCPUs (AMD EPYC)."]}}